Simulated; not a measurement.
{"formula": "Ta3RhIr2", "space_group": "P4/mmm", "property": "Bader charges", "method": {"name": "r²SCAN, with Bader's analysis of the density", "program": "our DFT code", "known_error": "In our tests on over 100 crystals, our DFT code's and VASP's mean charges of an element differed by 0.01 e in the median, and by about 0.3 e at most, in perchlorates, where our DFT code's match a calculation with all the electrons."}, "notes": ["Sites are numbered by element in the order of the structure's list, and are given only where an element's atoms differ by 0.05 e or more.", "A Bader charge is not an oxidation state: in a salt it's usually smaller, and in an alloy it also counts how the atoms share the space.", "Our own script averages the atoms' charges, and gives any maximum of the density on a bond between two like atoms of a non-metal or metalloid to those atoms.", "Electrons between the atoms, as in an electride, count as an atom's unless the density has a maximum there.", "The values leave out spin–orbit coupling."], "values": {"mean_charges_e": {"Ta": 1.23, "Rh": -1.09, "Ir": -1.3}, "charges_of_unlike_sites_e": {"Ta1": 1.29, "Ta2": 1.2}, "mean_basin_volumes_Å3": {"Ta": 13.1, "Rh": 17.5, "Ir": 18.8}}, "structure": {"cell": {"a": 2.866, "c": 11.511}, "sites": [["Ta", "1a", 0, 0, 0], ["Ta", "2g", 0, 0, 0.3339], ["Rh", "1d", 0.5, 0.5, 0.5], ["Ir", "2h", 0.5, 0.5, 0.1679]], "relaxed_in": "r²SCAN", "starting_structure": "a calculated one from the Alexandria database"}, "ground_state": {"method": "r²SCAN", "program": "our DFT code", "energy_above_hull_meV_per_atom": 28, "magnetic_order": "none"}, "run_times": {"this_property": ["Our DFT code, r²SCAN single point with Bader charges (6 atoms, 864 k-points): 20 s on 4 vCPUs (AMD EPYC)."]}}